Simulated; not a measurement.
{"formula": "Au5Sn7", "space_group": "C2/m", "property": "electric field gradients and quadrupole couplings", "method": {"name": "r²SCAN", "program": "dft", "known_error": "These runs use's own PAW data, which differ from the ground state's."}, "notes": ["The gradients are for atoms at rest. Vzz is the tensor's principal value of largest size. A coupling is the size of eQVzz/h, for the isotope's tabulated quadrupole moment Q (Stone, IAEA, INDC(NDS)-0833, 2021). A site's number counts its element's sites in the structure's order.", "Spin–orbit coupling is left out, which can move the gradients at and beside Au and Sn. In our tests it moved some heavy elements' by next to nothing, and Bi's in Bi₂Se₃ by over half."], "caution": "Some of these results are doubtful; see the notes after them.", "structure": {"cell": {"a": 13.917, "b": 3.812, "c": 11.34, "beta": 104.47}, "sites": [["Au", "2a", 0, 0, 0], ["Au", "4i", 0.1164, 0, 0.4141], ["Au", "4i", 0.3047, 0, 0.1934], ["Sn", "2d", 0, 0.5, 0.5], ["Sn", "4i", 0.0457, 0, 0.7797], ["Sn", "4i", 0.2494, 0, 0.641], ["Sn", "4i", 0.3399, 0, 0.9517]], "relaxed_in": "r²SCAN", "starting_structure": "a calculated one from the Alexandria database"}, "values": {"sites": {"Au1": {"Vzz_1e21_V_per_m2": -16.8, "asymmetry": 0.39, "Vzz_axis": "at 20° to its shortest bond (to Sn)", "isotope": "197Au", "quadrupole_coupling_size_MHz": 222, "highest_NQR_line_MHz": 114}, "Au2": {"Vzz_1e21_V_per_m2": -14.5, "asymmetry": 0.6, "Vzz_axis": "towards a neighbouring Sn", "isotope": "197Au", "quadrupole_coupling_size_MHz": 192, "highest_NQR_line_MHz": 102}, "Au3": {"Vzz_1e21_V_per_m2": -7.02, "asymmetry": 0.96, "Vzz_axis": "at 69° to its shortest bond (to Sn)", "isotope": "197Au", "quadrupole_coupling_size_MHz": 92.8, "highest_NQR_line_MHz": 53.0}, "Sn1": {"Vzz_1e21_V_per_m2": 25.0, "asymmetry": 0.34}, "Sn2": {"Vzz_1e21_V_per_m2": 11.6, "asymmetry": 0.72}, "Sn3": {"Vzz_1e21_V_per_m2": -2.96, "asymmetry": 0.51}, "Sn4": {"Vzz_1e21_V_per_m2": -4.63, "asymmetry": 0.75}}}, "ground_state": {"method": "r²SCAN", "program": "dft", "energy_above_hull_meV_per_atom": 66, "magnetic_order": "none"}, "notes_on_the_results": {"notes": ["By Löwdin's projections in the DFT code, Au1's d orbitals hold 9.61 electrons, and dxy + dx²−y² − (dxz + dyz)/2 − dz² is +0.05, with z along the axis of Vzz; Au2's d orbitals hold 9.60 electrons, and dxy + dx²−y² − (dxz + dyz)/2 − dz² is +0.03, with z along the axis of Vzz; Au3's d orbitals hold 9.59 electrons, and dxy + dx²−y² − (dxz + dyz)/2 − dz² is −0.03, with z along the axis of Vzz. These counts move charge from anions to cations, so they compare only between sites with like neighbours, and to about 0.03 electron. A positive imbalance makes Vzz more positive, but uneven p orbitals, which aren't counted, often outweigh it.", "The gradient at Au1, Au2 and Au3 is less sure than the known error says. Those of linear gold(I) were 11 to 38% too small, and those of square-planar gold(III) up to 1.9 mm/s off, most of all where the measured one is near zero.", "At Sn1, Sn2, Sn3 and Sn4, a coarser mesh of k-points may change the gradient by up to a quarter, or by 0.04 × 10²¹ V/m² where it is small.", "Where the asymmetry is near 1, Vzz's sign and axis say little."]}, "run_times": {"this_property": ["r²SCAN single point with electric field gradients (12 atoms, 750 k-points): 65 s on 16 vCPUs (Intel Xeon).", "r²SCAN single point with electric field gradients on a coarser k-mesh as a check (12 atoms, 400 k-points): 2.3 min on 4 vCPUs (Intel Xeon).", "r²SCAN single point (12 atoms, 400 k-points): 25 s on 16 vCPUs (AMD EPYC).", "Together these used 33 vCPU-minutes."]}}